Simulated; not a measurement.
{"formula": "MgGeO3", "space_group": "P2_1/m", "property": "one free layer's structure and bands, and the energy to peel it off the crystal", "method": {"name": "r²SCAN+rVV10, with HSE06 for the gap that is marked so", "program": "dft", "known_error": "In our tests its exfoliation energies lay within the wide scatter of measurements for three crystals and 35% under the one measurement for a fourth, the gaps of 11 monolayers were on average a fifth narrower than tunnelling spectra give on a substrate (which itself narrows them), and the ionisation energies of three dichalcogenides were within 0.15 eV of the usual values on a substrate, so that with the narrow gaps their affinities came out 0.4 to 0.6 eV too large, while wide-gap BN's ionisation energy was 1.5 eV too small. Those tests were all without HSE06."}, "notes": ["X lies along the layer's a, and Y along its b.", "The layer's values leave out spin–orbit coupling.", "The shortest contact between the crystal's layers is O–O.", "The layer was relaxed with about 14 Å of vacuum between its images, keeping its symmetry, and wasn't tested for distortions or unstable vibrations. Its cell is converged to about 0.3% by its stress, with any steps made between relaxations in fixed cells.", "The space group and the ground state are the bulk crystal's, as are the sizes of the errors in the later notes, though their warnings about the method hold for the layer too.", "The remaining notes are on the crystal's structure and ground state.", "The gap in r²SCAN+rVV10 is typically 20 to 30% too narrow, by our tests."], "caution": "Some of these results are doubtful; see the notes after them.", "values": {"exfoliation_energy_meV_per_Å2": 29.8, "exfoliation_energy_meV_per_atom": 49, "layer_band_gap_eV": 4.62, "layer_gap_is_direct": null, "layer_least_direct_gap_eV": 4.71, "layer_least_direct_gap_at": "Γ", "layer_band_gap_hse06_eV": 5.76, "layer_ionisation_energy_eV": 8.36, "layer_electron_affinity_eV": 3.74, "layer_magnetic_order": "none", "layer_thickness_between_outermost_nuclei_Å": 6.3, "layer_strain_when_freed_percent": {"least": -0.9, "greatest": 0.1}, "layer_spacing_in_the_crystal_Å": 7.19, "shortest_contact_between_layers_Å": 2.99}, "structure": {"free_layer": {"layer_group_in_its_standard_setting": "p2_1/m11", "cell": {"a": 2.979, "b": 5.495, "gamma": 90.0}, "columns": ["element", "x", "y", "height_Å"], "atoms": [["Mg", 0.25, 0.8446, -1.01], ["Mg", 0.75, 0.1554, 1.01], ["Ge", 0.75, 0.3419, -2.214], ["Ge", 0.25, 0.6581, 2.214], ["O", 0.25, 0.2987, -3.148], ["O", 0.75, 0.6268, -1.488], ["O", 0.75, 0.1076, -1.011], ["O", 0.25, 0.8924, 1.011], ["O", 0.25, 0.3732, 1.488], ["O", 0.75, 0.7013, 3.148]], "relaxed_in": "r²SCAN+rVV10"}, "bulk_crystal": {"cell": {"a": 5.544, "b": 2.977, "c": 7.28, "beta": 99.1}, "sites": [["Mg", "2e", 0.1882, 0.25, 0.1385], ["Ge", "2e", 0.2827, 0.25, 0.6997], ["O", "2e", 0.0713, 0.25, 0.8556], ["O", "2e", 0.5788, 0.25, 0.8145], ["O", "2e", 0.7678, 0.25, 0.4361]], "relaxed_in": "r²SCAN+rVV10", "starting_structure": "a calculated one from the Alexandria database"}}, "ground_state": {"method": "r²SCAN+rVV10", "program": "dft", "energy_above_hull_meV_per_atom": 68, "magnetic_order": "none"}, "notes_on_the_results": {"notes": ["The layer's gap comes out indirect, with its valence top at X and its conduction bottom at Γ, but by under 0.1 eV, too little for the method to settle.", "In HSE06, by the DFT code, at the same positions and without spin–orbit coupling, the layer's gap is 5.76 eV, indirect by 0.10 eV. The crystal's gap in HSE06 is 5.09 eV.", "The remaining notes are on the crystal's structure and ground state.", "Another structure of this formula, a measured one (COD 9003753) in space group R-3, lies 68 meV per atom below the crystal."]}, "run_times": {"this_property": ["r²SCAN+rVV10 single point, 5 runs (10 atoms): from 10 s to 14 s (both of those: 128 k-points) on 4 vCPUs (AMD EPYC), summing to 58 s.", "r²SCAN+rVV10 relaxation in a fixed cell, 4 runs (10 atoms, 32 k-points, cell with vacuum): from 8 s (4 steps) to 10 s (5 steps) on 16 vCPUs (AMD EPYC), summing to 37 s.", "r²SCAN+rVV10 single point with band energies (10 atoms, 40 k-points, bands at 68 k-points, cell with vacuum): 9 s on 16 vCPUs (AMD EPYC).", "r²SCAN+rVV10 single point with band energies (10 atoms, 40 k-points, bands at 22 k-points, cell with vacuum): 19 s on 4 vCPUs (AMD EPYC).", "HSE06 single point with band energies, 2 runs (10 atoms, bands at 2 k-points): 11 s (48 k-points) and 21 s (24 k-points, cell with vacuum) on 16 vCPUs (AMD EPYC).", "Together these used 26 vCPU-minutes."]}}